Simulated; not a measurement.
{"formula": "La3CuSiSe7", "space_group": "P6_3", "property": "barrier to an ion's migration", "of": {"ion": "Cu", "charge": 1, "mechanism": "interstitial", "path": "the easiest that leads in all three directions"}, "method": {"name": "r²SCAN+rVV10 in a supercell, on paths from nudged elastic bands in the learned potential PET-MAD", "program": "The DFT code, with UPET 0.3.1 and ASE 3.30 for the paths", "known_error": "For insulators' own interstitials we have compared only four barriers with measurements, and plain r²SCAN was 0.2 to 0.4 eV too low for F in three fluorites, and 0.06 for Ag in AgBr."}, "notes": ["The barrier is the least energy, above the lowest form of one isolated interstitial, at which the hops that were found join into one network in three directions. The energy to make the interstitial, its binding to other defects, and zero-point motion are left out.", "The supercell has 48 atoms and repeats every 10.7 Å, with the crystal's lattice held. The interstitial is made by adding Cu⁺, against a uniform background charge, so no polaron goes with it.", "The potential's own figures, the hops' lengths and the size corrections come from structures that the learned potential PET-MAD relaxed and DFT didn't. The potential was trained on r²SCAN, and has no notion of charge.", "Each energy has its own size correction, for the strain between the defect and its periodic copies, which the potential finds in a cell of 288 atoms.", "The search follows a limited number of forms and hops, and can miss a lower path.", "Fixed settings of the search for hops, unless a run says otherwise: BFGS relaxes the defect's forms to 0.015 eV/Å or for 150 steps, whichever comes first. Each hop is first relaxed halfway along, in up to 5 of the roomiest ways past the atoms in between. Only hops that may bear on a barrier, and a few more, get a band, by one of those ways. Another way gets one only if its middle lies below that band's top, so a lower way can be missed. A band starts with 5 to 9 images between its ends, and has springs of 1 eV/Å² and the improved tangent. FIRE moves it to 0.3 eV/Å or for 25 steps, and then, with its top image climbing and looser limits for the others, to 0.04 eV/Å or for 80 steps. A band that passes a resting place is split there. A top image that hasn't settled is then moved on its own, by BFGS. A hop is given up if its ends relax to other places, if over 0.12 eV/Å is left on its top image, or if an atom jumps over 2.2 Å between images. In a larger cell BFGS relaxes each form and saddle to 0.01 eV/Å or for 110 steps, with a saddle kept from moving along its unstable mode, or along its band if none is found. It counts as lost there if its fastest atom's distance to one of its 4 nearest neighbours changes by over 0.3 Å. Any band still running 120 minutes into the search is stopped, and so is any relaxation at 180 minutes.", "Fixed settings of the denser bands in PET-MAD: up to 12 hops that still have no saddle, and may decide the easiest path or the barrier that was asked for, get such bands from two starts, and keep the lower. Those have 7 to 35 images between their ends, whatever number the run has set, and springs of 5 eV/Å². FIRE moves them whole for up to 250 steps, and only then do their top images climb, by BFGS. They are given up 220 minutes into the search, and in this potential the search's other two limits on time are 180 minutes longer than usual.", "Fixed settings of DFT's correction of a hop: it takes up to 10 quasi-Newton steps, which start from the potential's force constants and move no atom over 0.2 Å. They end once the next is predicted to change the energy by under 0.02 eV, or 0.06 after the last that is allowed, and that change is added. A saddle whose first forces reach 0.15 eV/Å (rms) is also tested by a step off it, if any step is left.", "The remaining notes are on the crystal's structure and ground state.", "r²SCAN+rVV10 puts Cu's and Ag's filled d levels too high, so such a compound's gap is typically 0.6 to 1.1 eV too narrow, and can close."], "structure": {"cell": {"a": 10.713, "c": 6.099}, "sites": [["La", "6c", 0.1281, 0.3565, 0], ["Cu", "2a", 0, 0, 0.4748], ["Si", "2b", "1/3", "2/3", 0.5874], ["Se", "2b", "1/3", "2/3", 0.2191], ["Se", "6c", 0.0899, 0.2516, 0.4855], ["Se", "6c", 0.1079, 0.5837, 0.7292]], "relaxed_in": "r²SCAN+rVV10", "starting_structure": "a calculated one from the Materials Project"}, "values": {"barrier_in_all_three_directions_eV": 0.37, "hops_calculated_in_DFT": [{"between": "form B and form D", "length_Å": 1.86, "saddle_above_the_lowest_form_eV": 0.19}, {"between": "form B and form D", "length_Å": 2.74, "saddle_above_the_lowest_form_eV": 0.37}, {"between": "form C and form D", "length_Å": 2.47, "saddle_above_the_lowest_form_eV": 0.37}], "energy_above_the_lowest_form_eV": {"form B": 0.0, "form C": 0.02, "form A": 0.03, "form D": 0.1}, "neighbours_of_the_moving_ion": {"at_the_limiting_saddle": "2 Se at 2.33 to 2.40 Å and 2 La at 2.89 to 3.11 Å", "nearest_other_atom_there": "Se at 2.92 Å", "nearest_Se_there_had_they_not_moved": "2.21 to 2.49 Å"}, "size_correction_in_the_barrier_eV": -0.01, "by_the_learned_potential_alone": {"barrier_in_all_three_directions_eV": 0.31, "energies_along_the_limiting_hop_without_size_correction_eV": [0.02, 0.08, 0.12, 0.24, 0.33, 0.18, 0.03], "limiting_hop_bows_by_Å": 0.3}}, "ground_state": {"method": "r²SCAN+rVV10", "program": "dft", "energy_above_hull_meV_per_atom": 0, "magnetic_order": "none"}, "notes_on_the_results": {"notes": ["As the potential relaxes it, without DFT, the interstitial can rest in several forms. Form A is at (0.07, 0.04, 0.25), with 3 Se at 2.42 to 2.55 Å, 1 more Se at 3.15 Å, 3 La at 3.21 to 3.50 Å and 2 Cu at 2.34 to 2.38 Å. Form B, which is 0.01 eV lower, is at (0.10, 0.47, 0.42), with 4 Se at 2.37 to 2.48 Å and 1 Si at 2.63 Å. Form C, which is as low, is at (0.60, 0.01, 0.00), with 3 Se at 2.29 to 2.33 Å, 3 La at 3.01 to 3.51 Å and 1 Si at 3.29 Å. Form D, which is 0.02 eV higher, is at (0.11, 0.65, 0.36), with 4 Se at 2.41 to 2.51 Å, 1 Si at 2.80 Å and 2 La at 3.00 to 3.15 Å.", "The path also needs 1 other kind of hop, with a lower saddle, which this calculation left to the potential.", "On the potential's interstitial and saddle, r²SCAN+rVV10 found forces of 0.08 eV/Å (rms). Relaxing them in r²SCAN+rVV10 moved atoms by up to 0.12 Å. That took 1 step for the interstitial and 1 step for the saddle.", "Of 14 candidate hops, the potential has a finished band for 11. The search dropped 3 of the 14 beforehand, for lying over about 5 eV halfway or for sliding to another resting place. With no correction for the cell's size, it has the limiting hop's top at 0.33 eV. The lowest hops that this calculation left to the potential are one from form A to form A, in which 2 atoms move together, by 1.80 and 1.50 Å, with its top at 0.02 eV; one from form A to form A, of 1.09 Å in the ab plane, at 0.02 eV; another from form A to form A, in which 2 atoms move together, by 1.80 and 1.50 Å, at 0.03 eV.", "The easiest path, which crosses the crystal along c, takes 0.16 eV, by a calculation that rests partly on structures which only the potential relaxed.", "In the supercell the potential has 0.02 eV for the saddle that limits its own easiest path, and on the same structures, with no atom moved, a second potential, PET-OMat, has 0.05 eV."]}, "run_times": {"this_property": ["The learned potential PET-MAD, relaxations and nudged elastic bands for an interstitial's hops, then single points of the smaller cell in PET-OMat (49 atoms, at least 11 paths, minima and saddles relaxed again with 289 atoms): 9.7 min on 16 vCPUs (AMD EPYC).", "The learned potential PET-MAD, finite-difference Hessian to precondition DFT's steps, 7 runs (49 atoms): 34 to 41 s each on 4 vCPUs (AMD EPYC), summing to 4.4 min.", "r²SCAN+rVV10 single point, 14 runs (49 atoms, 1 k-point, charged cell): 22 to 33 s each on 4 vCPUs (AMD EPYC), summing to 6.3 min.", "Together these used 3.3 vCPU-hours."]}}